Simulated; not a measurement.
{"formula": "Sr2Fe(CO3)F5", "space_group": "P2_1/c", "property": "altermagnetism and spin splitting", "method": {"name": "r²SCAN+U (U = 2.5 eV on Fe)", "program": "dft", "known_error": "Its classing of a given order agreed with a second analysis for all 137 antiferromagnets in our tests, so it is as sure as the calculated order and structure."}, "notes": ["In the calculated order, spins are opposed in all of the Fe–Fe pairs at 5.07 Å and in none at 5.54 Å. The real crystal's pattern can be another.", "The remaining notes are on the crystal's structure and ground state.", "In our tests on five chlorides and bromides, the gap in r²SCAN with a U was up to 1.5 eV too narrow. We have tested no fluoride, whose gap may be several eV too narrow.", "r²SCAN+U can choose the wrong magnetic order, or give one to a crystal that really has none."], "caution": "Some of these results are doubtful; see the notes after them.", "values": {"is_altermagnet": false, "largest_spin_moment_within_a_sphere_μB": 4.04, "best_other_order_less_best_altermagnet_meV_per_magnetic_atom": -0.4}, "structure": {"cell": {"a": 5.539, "b": 8.799, "c": 13.728, "beta": 105.53}, "sites": [["Sr", "4e", 0.1913, 0.1095, 0.4028], ["Sr", "4e", 0.1923, 0.6386, 0.4147], ["Fe", "4e", 0.3143, 0.629, 0.6735], ["C", "4e", 0.3129, 0.1247, 0.6351], ["O", "4e", 0.083, 0.1213, 0.5817], ["O", "4e", 0.3555, 0.1303, 0.7323], ["O", "4e", 0.4906, 0.1225, 0.5918], ["F", "4e", 0.0245, 0.1294, 0.9313], ["F", "4e", 0.1738, 0.7122, 0.2369], ["F", "4e", 0.1743, 0.0386, 0.2284], ["F", "4e", 0.3924, 0.7174, 0.0831], ["F", "4e", 0.4152, 0.0132, 0.0837]], "relaxed_in": "r²SCAN+U (U = 2.5 eV on Fe)", "starting_structure": "a calculated one from the Materials Project"}, "ground_state": {"method": "r²SCAN+U", "program": "dft", "energy_above_hull_meV_per_atom": 0, "magnetic_order": "antiferromagnetic"}, "notes_on_the_results": {"notes": ["It isn't an altermagnet, since an inversion takes one spin's atoms to the other's, which makes the two spins' bands the same at every k-point. Of the orders that were searched, the best altermagnet lies within 0.5 meV per Fe of it, which is too close to rank. That compares the best order of each sort on the structure and k-points of the search's rougher runs, and so leaves out what each gains by relaxing."]}}